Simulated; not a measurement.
{"formula": "CsBi3Se5", "space_group": "Pnma", "property": "relaxed structure and ground state", "method": {"name": "rev-vdW-DF2", "program": "VASP 6.6.1", "in_general": "The crystal is relaxed with density functional theory in VASP, a plane-wave PAW code, using rev-vdW-DF2, a nonlocal van der Waals functional, with spin. DFT starts from a learned potential's guess (PET-MAD or PET-OMat) where that lies near the starting structure, and from the starting structure too where the guess goes far. A few collinear magnetic orders are tried wherever a moment survives, and the relaxation keeps the starting symmetry unless such an order lowers it. All this is at 0 K, for perfectly ordered crystals, without zero-point energy, spin–orbit coupling or a Hubbard U. VASP gives the energies, forces and stresses, and our own optimiser moves the atoms and the cell, with the stress corrected for the finite cutoff.", "caveats": ["Spin–orbit coupling, which is left out, may narrow or close this gap. In our tests on 266 insulators with bismuth, pooled over methods from PBE and r²SCAN to hybrids and G₀W₀, it took 0.45 eV off the gap in the median, and up to 1.7."]}, "values": {"volume_Å3_per_atom": 32.62, "density_g_per_cm3": 6.53, "formation_energy_eV_per_atom": -0.592, "band_gap_eV": 0.97, "least_direct_gap_eV": 1.05, "magnetic_order": "none"}, "structure": {"cell": {"a": 22.577, "b": 4.171, "c": 12.473}, "sites": [["Cs", "4c", 0.2127, 0.25, 0.0109], ["Bi", "4c", 0.0252, 0.25, 0.1366], ["Bi", "4c", 0.1244, 0.25, 0.6963], ["Bi", "4c", 0.4255, 0.25, 0.9075], ["Se", "4c", 0.063, 0.25, 0.9152], ["Se", "4c", 0.1568, 0.25, 0.4722], ["Se", "4c", 0.2988, 0.25, 0.2548], ["Se", "4c", 0.3862, 0.25, 0.6939], ["Se", "4c", 0.4797, 0.25, 0.1388]], "relaxed_in": "rev-vdW-DF2", "starting_structure": "a measured one from the Crystallography Open Database", "before_relaxation": {"space_group": "Pnma", "cell": {"a": 22.74, "b": 4.171, "c": 12.472}, "sites": [["Cs", "4c", 0.212, 0.25, 0.0115], ["Bi", "4c", 0.0238, 0.25, 0.1366], ["Bi", "4c", 0.1237, 0.25, 0.6937], ["Bi", "4c", 0.4255, 0.25, 0.9062], ["Se", "4c", 0.0633, 0.25, 0.9154], ["Se", "4c", 0.1561, 0.25, 0.4714], ["Se", "4c", 0.3011, 0.25, 0.2526], ["Se", "4c", 0.388, 0.25, 0.6942], ["Se", "4c", 0.4808, 0.25, 0.139]]}}, "measured": ["Measured at an unlisted temperature: a = 22.740 Å, b = 4.171 Å and c = 12.472 Å (Kim et al., Chemical Communications, 2006; COD 7100873). The relaxed volume is 0.7% smaller. In the measured cell, the relaxed fractional coordinates put every atom within 0.06 Å of its measured place."], "notes_on_the_results": {"notes": ["Relaxed CsBi₃Se₅: space group Pnma, 36 atoms in the primitive cell, 32.62 Å³ per atom, 6.53 g/cm³", "Neighbours: Cs has 8 Se at 3.58 to 3.82 Å. Bi1 and Bi3 have 6 Se at 2.81 to 3.13 Å [BiSe₆ octahedron, uneven bonds, angles 84 to 94°]. Bi2 has 6 Se at 2.81 to 3.22 Å [BiSe₆ octahedron, uneven bonds, angles 81 to 96°]. Se1 has 4 Bi (1 at 2.89, 2 at 2.96 and 1 at 3.06 Å) and 1 Cs at 3.58 Å. Se2 and Se4 have 3 Bi at 2.81 to 2.98 Å and 2 Cs at 3.64 to 3.81 Å. Se3 has 2 Bi at 2.81 Å (96° apart) and 3 Cs (1 at 3.61 and 2 at 3.82 Å). Se5 has 6 Bi at 2.98 to 3.22 Å.", "Formation energy: −0.592 eV per atom, from bcc Cs (space group Im-3m), rhombohedral Bi (space group R-3m) and trigonal Se (space group P3_121).", "Magnetism: no moments survive from a start with parallel spins.", "Band gap (rev-vdW-DF2): 0.97 eV, indirect, from a point near k = (0, 0.13, 0.25) to the zone-boundary point k = (0, 0, 0.5). At their nearest, the two edges' k-points lie 0.23 Å⁻¹ apart. The least direct gap is 1.05 eV, at a point near k = (0, 0, 0.46). Spin–orbit coupling, which is left out, may narrow or close this gap. In our tests on 266 insulators with bismuth, pooled over methods from PBE and r²SCAN to hybrids and G₀W₀, it took 0.45 eV off the gap in the median, and up to 1.7. Here k is in the reciprocal axes of the conventional cell."]}, "run_times": {"this_calculation": ["The learned potential PET-MAD, first guess at the structure, which DFT may not use (36 atoms): 13 s on 4 vCPUs (AMD EPYC).", "VASP, rev-vdW-DF2 single point, 2 runs (36 atoms): 5.8 min (6 k-points, spin-polarised, light settings) and 7.2 min (20 k-points) on 32 vCPUs (AMD EPYC).", "The learned potential PET-OMat, finite-difference Hessian to precondition DFT's relaxation (36 atoms): 14 s on 4 vCPUs (AMD EPYC).", "VASP, rev-vdW-DF2 relaxation (36 atoms, 6 k-points, 3 steps): 14 min on 32 vCPUs (AMD EPYC).", "VASP, rev-vdW-DF2 single point with band energies (36 atoms, 20 k-points, bands at 106 k-points): 34 min on 32 vCPUs (AMD EPYC).", "Together these used 33 vCPU-hours."]}}